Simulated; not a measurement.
{"material": "Pt(111) on VC(110) (rock salt structure)", "family": "metal films on ceramics with which they would react", "design": {"metal": "Pt(111)", "substrate": "VC(110)"}, "interface": "Pt(111) on VC(110) (rock salt structure)", "metal_structure": "fcc", "model": "A clean film on a clean face, at 0 K. It is strained to a common cell with at least six of its atoms to a layer, and never to a smaller one or a multiple of that, even where the two lattices match, so it usually meets the face at many different sites. The work of adhesion is the work to part them, or twice the metal's surface energy if that is less. The contact angle follows from it by the Young–Dupré equation.", "method": "r²SCAN+rVV10 with PAW at 450 eV, in the DFT code. The learned potential PET-MAD searched for the face's reconstruction and the film's placing, and DFT relaxed the lowest that it found, with the ceramic's lower half held and the film's outer layers rigid. There is no dipole correction. The ceramic's surface energy is that of the lowest reconstruction that PET-MAD found in short searches of the face's smallest cell and of larger ones, by r²SCAN+rVV10, with its own PAW datasets and a smooth cutoff centred on 390 eV. It was relaxed on the slab's top, and the underside's share was taken off, so that the value is for a slab with it on both faces. A longer search might lower it. Each material's crystal, the ceramic's surface energy, the metal's and an insulator's band edges were calculated once beforehand, and aren't among this design's timed runs. The crystals and edges are from the DFT code, and a surface energy whose method isn't given above is from the DFT code.", "check_against_measurements": {"summary": "This method failed its check. On 45 pairs that would react, changes in the work of adhesion were 1.3 J/m² from those of liquid drops, mostly read at second hand, where 0.45 was allowed and predicting none gives 0.94. Under half of the large changes had the right sign. The drops' works were divided by 0.78, for temperature. A real drop lies on the products of its reaction, while this film lies on the unreacted crystal. The angle was not scored, and the height and any barrier are unchecked.", "properties": {}}, "caution": "Some of these results are doubtful; see the notes after them.", "work_of_adhesion_J_per_m2": null, "work_to_part_J_per_m2": null, "work_to_part_before_sides_relax_J_per_m2": null, "work_to_part_by_PET_MAD_J_per_m2": null, "given_back_as_sides_relax_J_per_m2": null, "contact_angle_degrees": null, "metal_surface_energy_J_per_m2": 2.1, "ceramic_surface_energy_mean_of_both_faces_J_per_m2": 3.3, "first_layer_above_highest_ceramic_atom_angstrom": 1.8, "first_layer_to_nearest_ceramic_atom": {"Pt–C": {"least_angstrom": 1.99, "mean_angstrom": 2.44, "film_atoms": 13, "film_atoms_near_the_least": 8, "near_means_within_angstrom": 0.35}, "Pt–V": {"least_angstrom": 2.53, "mean_angstrom": 2.63, "film_atoms": 13, "film_atoms_near_the_least": 13, "near_means_within_angstrom": 0.35}}, "in_the_top_angstrom_of_a_cell_of_the_bare_face": "1 C and 1 V, for the reconstruction under the film", "area_angstrom2": 84.8, "film_principal_strains": [0.0031, -0.0259], "angle_as_laid_between_film_shortest_in_plane_bond_and_face_shortest_repeat_degrees": 6.7, "k_mesh": [4, 2, 1], "structure_relaxed_by_PET_MAD": {"cell_angstrom": [[-5.852, 4.138, 0.0], [-8.779, -8.277, 0.0], [0.0, 0.0, 27.395]], "elements": ["C", "C", "C", "C", "C", "C", "C", "V", "V", "V", "V", "V", "V", "V", "C", "C", "C", "C", "C", "C", "C", "V", "V", "V", "V", "V", "V", "V", "C", "C", "C", "C", "C", "C", "C", "V", "V", "V", "V", "V", "V", "V", "C", "C", "C", "C", "C", "C", "C", "V", "V", "V", "V", "V", "V", "V", "C", "C", "C", "C", "C", "C", "C", "V", "V", "V", "V", "V", "V", "V", "C", "C", "C", "C", "C", "C", "C", "V", "V", "V", "V", "V", "V", "V", "Pt", "Pt", "Pt", "Pt", "Pt", "Pt", "Pt", "Pt", "Pt", "Pt", "Pt", "Pt", "Pt", "Pt", "Pt", "Pt", "Pt", "Pt", "Pt", "Pt", "Pt", "Pt", "Pt", "Pt", "Pt", "Pt", "Pt", "Pt", "Pt", "Pt", "Pt", "Pt", "Pt", "Pt", "Pt", "Pt", "Pt", "Pt", "Pt", "Pt", "Pt", "Pt", "Pt", "Pt", "Pt", "Pt", "Pt", "Pt", "Pt", "Pt", "Pt", "Pt"], "positions_angstrom": [[-11.703, -2.066, 5.5], [-8.777, -2.066, 5.5], [-2.925, -2.066, 5.5], [-5.851, -2.066, 5.5], [-5.851, 2.072, 5.5], [-11.703, -6.204, 5.5], [-8.777, -6.204, 5.5], [-11.704, -4.138, 5.727], [-8.777, -4.138, 5.727], [-8.777, 0.001, 5.727], [-5.851, -4.138, 5.727], [-5.851, 0.001, 5.727], [-2.925, 0.001, 5.727], [-14.63, -4.138, 5.727], [-10.241, -4.137, 6.979], [-7.315, -4.137, 6.979], [-7.315, 0.001, 6.979], [-4.389, -4.137, 6.979], [-4.389, 0.001, 6.979], [-1.462, 0.001, 6.979], [-13.167, -4.137, 6.979], [-10.24, -2.068, 6.954], [-7.314, -2.068, 6.954], [-7.314, 2.07, 6.954], [-4.388, -2.068, 6.954], [-4.388, 2.07, 6.954], [-10.24, -6.206, 6.954], [-7.314, -6.206, 6.954], [-11.705, -2.069, 8.469], [-8.779, -2.069, 8.469], [-2.926, -2.069, 8.469], [-5.852, -2.069, 8.469], [-5.852, 2.069, 8.469], [-2.926, 2.069, 8.469], [-8.779, -6.208, 8.469], [-11.705, -4.138, 8.469], [-8.779, -4.138, 8.469], [-8.779, 0.0, 8.469], [-5.852, -4.138, 8.469], [-5.852, 0.0, 8.469], [-2.926, 0.0, 8.469], [0.0, 0.0, 8.469], [-10.238, -4.132, 9.947], [-7.315, -4.138, 9.959], [-7.312, -0.01, 9.92], [-4.393, -4.146, 9.948], [-4.387, -0.006, 9.904], [-1.462, 0.003, 9.904], [-13.17, -4.13, 9.92], [-10.244, -2.069, 9.932], [-7.31, -2.091, 9.94], [-7.313, 2.061, 9.93], [-4.385, -2.091, 9.94], [-4.394, 2.078, 9.93], [-10.25, -6.184, 9.941], [-7.326, -6.184, 9.942], [-11.734, -2.058, 11.443], [-8.758, -2.08, 11.444], [-2.902, -2.079, 11.408], [-5.818, -2.085, 11.432], [-5.853, 2.067, 11.401], [-11.731, -6.203, 11.409], [-8.819, -6.196, 11.43], [-11.736, -4.134, 11.417], [-8.804, -4.14, 11.473], [-8.747, -0.006, 11.413], [-5.836, -4.136, 11.469], [-5.832, -0.006, 11.371], [-2.925, -0.003, 11.348], [-8.794, -8.274, 11.372], [-10.331, -4.109, 12.946], [-7.332, -4.14, 13.097], [-7.242, -0.019, 12.89], [-4.307, -4.165, 12.953], [-4.364, -0.016, 12.847], [-1.488, 0.008, 12.846], [-13.239, -4.121, 12.888], [-10.25, -2.069, 12.696], [-7.255, -2.041, 12.721], [-7.292, 2.093, 12.728], [-4.324, -2.053, 12.737], [-4.414, 2.041, 12.729], [-10.311, -6.232, 12.738], [-7.388, -6.236, 12.723], [-21.115, -9.39, 14.877], [-23.785, -9.806, 14.983], [-17.369, -6.486, 14.978], [-20.066, -6.773, 14.993], [-22.709, -7.201, 14.893], [-19.505, -11.713, 14.84], [-13.426, -3.732, 14.854], [-16.172, -4.012, 14.834], [-18.921, -4.269, 14.834], [-15.802, -8.691, 14.849], [-18.483, -8.994, 14.828], [-11.874, -5.948, 14.968], [-14.626, -6.216, 14.975], [-19.765, -10.12, 17.202], [-22.433, -10.444, 17.3], [-15.956, -7.232, 17.316], [-18.65, -7.552, 17.321], [-21.335, -7.871, 17.331], [-24.023, -8.191, 17.309], [-12.087, -4.372, 17.29], [-14.798, -4.678, 17.296], [-17.514, -4.98, 17.299], [-20.236, -5.294, 17.292], [-17.088, -9.784, 17.205], [-16.361, -2.473, 17.315], [-13.233, -6.918, 17.313], [-18.348, -10.75, 19.628], [-21.049, -11.069, 19.628], [-14.521, -7.885, 19.628], [-17.222, -8.204, 19.628], [-19.923, -8.522, 19.628], [-22.624, -8.84, 19.628], [-10.694, -5.02, 19.628], [-13.396, -5.339, 19.628], [-16.097, -5.657, 19.628], [-18.798, -5.975, 19.628], [-21.499, -6.294, 19.628], [-14.971, -3.11, 19.628], [-17.672, -3.429, 19.628], [-21.199, -9.477, 21.895], [-23.9, -9.795, 21.895], [-17.372, -6.612, 21.895], [-20.073, -6.93, 21.895], [-22.774, -7.249, 21.895], [-19.623, -11.705, 21.895], [-13.546, -3.747, 21.895], [-16.247, -4.066, 21.895], [-18.948, -4.384, 21.895], [-15.797, -8.84, 21.895], [-18.498, -9.159, 21.895], [-11.97, -5.975, 21.895], [-14.671, -6.294, 21.895]]}, "structure_relaxed_by_DFT": {"cell_angstrom": [[-5.852, 4.138, 0.0], [-8.779, -8.277, 0.0], [0.0, 0.0, 27.395]], "elements": ["C", "C", "C", "C", "C", "C", "C", "V", "V", "V", "V", "V", "V", "V", "C", "C", "C", "C", "C", "C", "C", "V", "V", "V", "V", "V", "V", "V", "C", "C", "C", "C", "C", "C", "C", "V", "V", "V", "V", "V", "V", "V", "C", "C", "C", "C", "C", "C", "C", "V", "V", "V", "V", "V", "V", "V", "C", "C", "C", "C", "C", "C", "C", "V", "V", "V", "V", "V", "V", "V", "C", "C", "C", "C", "C", "C", "C", "V", "V", "V", "V", "V", "V", "V", "Pt", "Pt", "Pt", "Pt", "Pt", "Pt", "Pt", "Pt", "Pt", "Pt", "Pt", "Pt", "Pt", "Pt", "Pt", "Pt", "Pt", "Pt", "Pt", "Pt", "Pt", "Pt", "Pt", "Pt", "Pt", "Pt", "Pt", "Pt", "Pt", "Pt", "Pt", "Pt", "Pt", "Pt", "Pt", "Pt", "Pt", "Pt", "Pt", "Pt", "Pt", "Pt", "Pt", "Pt", "Pt", "Pt", "Pt", "Pt", "Pt", "Pt", "Pt", "Pt"], "positions_angstrom": [[-11.703, -2.066, 5.5], [-8.777, -2.066, 5.5], [-2.925, -2.066, 5.5], [-5.851, -2.066, 5.5], [-5.851, 2.072, 5.5], [-11.703, -6.204, 5.5], [-8.777, -6.204, 5.5], [-11.704, -4.138, 5.727], [-8.777, -4.138, 5.727], [-8.777, 0.001, 5.727], [-5.851, -4.138, 5.727], [-5.851, 0.001, 5.727], [-2.925, 0.001, 5.727], [-14.63, -4.138, 5.727], [-10.241, -4.137, 6.979], [-7.315, -4.137, 6.979], [-7.315, 0.001, 6.979], [-4.389, -4.137, 6.979], [-4.389, 0.001, 6.979], [-1.462, 0.001, 6.979], [-13.167, -4.137, 6.979], [-10.24, -2.068, 6.954], [-7.314, -2.068, 6.954], [-7.314, 2.07, 6.954], [-4.388, -2.068, 6.954], [-4.388, 2.07, 6.954], [-10.24, -6.206, 6.954], [-7.314, -6.206, 6.954], [-11.705, -2.069, 8.469], [-8.779, -2.069, 8.469], [-2.926, -2.069, 8.469], [-5.852, -2.069, 8.469], [-5.852, 2.069, 8.469], [-2.926, 2.069, 8.469], [-8.779, -6.208, 8.469], [-11.705, -4.138, 8.469], [-8.779, -4.138, 8.469], [-8.779, 0.0, 8.469], [-5.852, -4.138, 8.469], [-5.852, 0.0, 8.469], [-2.926, 0.0, 8.469], [0.0, 0.0, 8.469], [-10.238, -4.13, 9.929], [-7.315, -4.137, 9.938], [-7.308, -0.006, 9.906], [-4.392, -4.142, 9.93], [-4.385, -0.004, 9.9], [-1.468, 0.006, 9.901], [-13.175, -4.129, 9.906], [-10.242, -2.067, 9.918], [-7.305, -2.08, 9.924], [-7.311, 2.068, 9.921], [-4.381, -2.077, 9.93], [-4.394, 2.076, 9.92], [-10.25, -6.195, 9.927], [-7.326, -6.192, 9.923], [-11.725, -2.056, 11.418], [-8.758, -2.079, 11.419], [-2.907, -2.079, 11.396], [-5.821, -2.086, 11.416], [-5.853, 2.071, 11.382], [-11.724, -6.194, 11.394], [-8.811, -6.188, 11.412], [-11.733, -4.126, 11.386], [-8.794, -4.133, 11.434], [-8.748, -0.008, 11.384], [-5.837, -4.141, 11.434], [-5.823, -0.004, 11.367], [-2.928, 0.0, 11.368], [-8.808, -8.272, 11.367], [-10.327, -4.112, 12.911], [-7.316, -4.14, 13.075], [-7.239, -0.019, 12.857], [-4.296, -4.16, 12.91], [-4.365, -0.002, 12.838], [-1.488, 0.007, 12.838], [-13.241, -4.116, 12.858], [-10.241, -2.069, 12.686], [-7.26, -2.048, 12.708], [-7.294, 2.072, 12.718], [-4.333, -2.064, 12.736], [-4.412, 2.078, 12.716], [-10.299, -6.209, 12.73], [-7.372, -6.227, 12.704], [-21.123, -9.368, 14.86], [-23.788, -9.792, 14.972], [-17.374, -6.464, 14.954], [-20.075, -6.763, 14.99], [-22.721, -7.193, 14.876], [-19.502, -11.713, 14.811], [-13.408, -3.722, 14.821], [-16.161, -3.989, 14.822], [-18.942, -4.263, 14.819], [-15.842, -8.678, 14.816], [-18.511, -8.974, 14.799], [-11.885, -5.951, 14.942], [-14.635, -6.209, 14.937], [-19.774, -10.114, 17.158], [-22.444, -10.448, 17.243], [-15.949, -7.239, 17.241], [-18.646, -7.559, 17.258], [-21.34, -7.874, 17.272], [-24.028, -8.186, 17.254], [-12.089, -4.374, 17.235], [-14.8, -4.685, 17.239], [-17.513, -4.987, 17.249], [-20.231, -5.294, 17.25], [-17.086, -9.785, 17.171], [-16.372, -2.479, 17.254], [-13.234, -6.927, 17.237], [-18.338, -10.756, 19.545], [-21.039, -11.074, 19.545], [-14.511, -7.891, 19.545], [-17.212, -8.209, 19.545], [-19.914, -8.528, 19.545], [-22.615, -8.846, 19.545], [-10.685, -5.026, 19.545], [-13.386, -5.344, 19.545], [-16.087, -5.662, 19.545], [-18.788, -5.981, 19.545], [-21.489, -6.299, 19.545], [-14.962, -3.116, 19.545], [-17.663, -3.434, 19.545], [-21.189, -9.482, 21.812], [-23.89, -9.801, 21.812], [-17.362, -6.618, 21.812], [-20.064, -6.936, 21.812], [-22.765, -7.254, 21.812], [-19.613, -11.711, 21.812], [-13.536, -3.752, 21.812], [-16.237, -4.071, 21.812], [-18.938, -4.389, 21.812], [-15.787, -8.846, 21.812], [-18.488, -9.164, 21.812], [-11.96, -5.981, 21.812], [-14.661, -6.299, 21.812]]}, "notes_on_the_results": {"warnings": ["The film wasn't laid on the reconstruction whose surface energy is given, but on a costlier one. On the lower one its height, its structure and any barrier could differ a good deal.", "By PET-MAD's energies of known phases, these two would react, by 0.15 eV an atom. This is their contact before any new phase has grown."], "why_null": "Values of work_of_adhesion_J_per_m2, work_to_part_J_per_m2, work_to_part_before_sides_relax_J_per_m2, work_to_part_by_PET_MAD_J_per_m2, given_back_as_sides_relax_J_per_m2 and contact_angle_degrees that aren't known to be sound are left out."}, "run_times": ["search of a film's placings with PET-MAD (136 atoms): 60 s on 16 vCPUs (Intel Xeon).", "r²SCAN+rVV10 relaxation of a slab, 5 runs (52 to 136 atoms): 94 to 395 s each on 16 vCPUs (AMD EPYC, Intel Xeon)."]}